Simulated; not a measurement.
{"film": "amorphous In–Zn oxide (In:Zn = 2:1)", "defect": "one added H", "method": "Plane-wave PAW DFT in VASP 6.6.1, with the potentials In_d, Ga_d_GW, Zn, O and H, at 450 eV, in a periodic amorphous cell of about 72 metal atoms, made self-consistent at the one k-point (¼, ¼, ¼). Each run begins with a rough one in PBEsol, which in a charged cell gives a BRMIX warning, as it starts from neutral atoms. Every run is a single point at a structure that r²SCAN relaxed in our DFT code, in a cell that a learned potential had quenched. A defect's structure is a minimum from a search about one site. It needn't be the lowest there, nor its charge the stable one. The cell has one defect for about 100 O, and a uniform background cancels any charge. Its O are matched to the perfect film's by the least movement, which also names any vacant site, and a distance from the defect is from the nearest of that site and its H. r²SCAN and LAK are meta-GGAs, and HSE06 is a screened hybrid. A quadrupole coupling, as NMR sees it, is C_Q = eQV_zz/h, where V_zz is the largest principal value in size of the electric field gradient at the nucleus, with the atoms at rest and no spin. η is that tensor's asymmetry, from 0 to 1, and near 1 the sign of C_Q means little. Q is 2.85783 for ²H, −25.58 for ¹⁷O, 772 for ¹¹⁵In, 107 for ⁷¹Ga and 122 for ⁶⁷Zn, in mb (Pyykkö, Mol. Phys. 116, 1328, 2018), the last good to 8%. The cores are frozen, so their polarisation is left out. The atoms described are any H, any hydroxyl's O, the nearest metal to any H on metal and, where electrons are trapped, the nearby metal or pair of metals whose spheres gain most s electrons in r²SCAN. Beside an H, those must also match the metals that hold the electrons in our DFT code. If that leaves no O or no metal, the most changed one is added, which is that within 4 Å whose 1s level the defect moves most, up or down. In, Ga and Zn count as bonded to O within 2.65, 2.35 and 2.5 Å, and to H within 2.45, 2.2 and 2.25, and H to O within 1.3.", "film's_making": "The film is modelled by 8 cubic, periodic and stoichiometric cells of 168 atoms, with no surface and no hydrogen of their own. A learned potential cooled each from a melt, at 30 K/ps from 1,900 to 700 K, at no pressure. Most compositions were cooled more slowly, but those like this one then tend to crystallise. r²SCAN relaxed the cells to zero pressure, though a cube keeps a shear stress of about 1 GPa, and aged them: it put a vacancy (neutral, and +2) or a proton at each O, or a hydride beside each metal atom, relaxed, undid that and relaxed again, and kept any form that was over 0.04 eV lower with no O–O or metal–metal bond. A wider search can still find lower ones. A sputtered or ALD film isn't made so, and its structure may differ.", "known_errors": "Against PySCF's r²SCAN with all electrons in 11 small molecules, the gradients at In, Ga and Zn were on average 10 to 12% too small with the usual potentials, and 2 to 4% with semicore ones, which free the next s and p shells. With either they were about 4% too small at O, and 3% too large at H. In four cells of amorphous InGaZnO₄, semicore potentials raised In's by 10%, Ga's by 9% and Zn's by 4%. No value here is corrected for that. In five defects' cells with the usual potentials, a cutoff of 600 eV or four k-points moved an element's in r²SCAN by under 1% on average. No larger cell was tried, and no second code has repeated a film.", "lab_check": "Against seven measured couplings of Zn, Ga and O in crystalline oxides and hydroxides, r²SCAN's median miss was 20%, which misses our bar of 15%, LAK's 20% and HSE06's 18%. r²SCAN's were 20 to 26% too small at three Ga, 43% at the one Zn, and up to 17% too large at three O. With semicore potentials, which we tried afterwards, its median miss was 18%. We found none at In or H, or in a film.", "series": "Quadrupole couplings: added H atoms in amorphous In–Zn oxide (In:Zn = 2:1)", "cell": {"name": "cell 3, site 147", "atoms_with_no_defect": "In48 Zn24 O96", "side_Å": 13.03, "film's_density_g/cm³": 6.48}, "charge": "−1", "hydrogen_is": "H on metal", "atoms_within_4_Å_of_the_defect_or_described_below,_by_their_numbers_in_this_cell,_xyz_in_Å": "H 168: 0.00 0.00 0.00; In 22: 0.63 -1.49 -0.60; Zn 55: -1.59 0.08 0.87; In 19: 0.25 1.89 -0.91; O 89: -0.84 1.86 0.94; O 147: 0.93 0.03 2.20; O 83: -1.86 -1.63 0.04; O 86: 1.01 0.29 -2.25; O 104: 2.18 1.50 0.10; O 125: -1.90 1.43 -1.65; O 142: 2.70 -1.20 -0.26; O 103: 0.52 -2.90 1.27; In 1: 2.96 -0.02 1.55; In 32: 0.44 2.04 2.73; O 149: 0.06 -3.07 -1.72; In 35: 3.19 0.59 -1.60; O 167: -2.84 0.27 2.34; Zn 68: -1.36 -3.35 0.87; In 11: 0.94 -1.82 3.11; In 23: -1.95 0.34 -3.41; Zn 54: -3.54 1.70 -0.62", "about_this_form": ["This form came from a search for H on metal, which usually isn't the lowest at this charge: in r²SCAN a hydroxyl beside a metal–metal bond is often lower."], "nuclei": [{"nucleus": "²H of atom 168", "is": "an H on metal", "neighbours_(and_how_many_O_each_metal_has)": "In at 1.73 Å (5 O), Zn at 1.82 Å (3 O), In at 2.11 Å (6 O); nearest O at 2.25 and 2.39 Å", "C_Q_MHz": {"r²SCAN": 0.062, "LAK": 0.064, "HSE06": 0.063}, "η": {"r²SCAN": 0.76, "LAK": 0.76, "HSE06": 0.79}}, {"nucleus": "¹⁷O of atom 83", "is": "the most changed O within 4 Å", "neighbours_(and_how_many_O_each_metal_has)": "Zn at 1.92 Å (3 O), Zn at 1.98 Å (4 O), In at 2.11 Å (5 O), In at 2.57 Å (5 O)", "from_the_defect_Å": 2.47, "in_the_perfect_film": "Zn at 1.89 Å (4 O), Zn at 2.10 Å (4 O), In at 2.23 Å (5 O), In at 2.28 Å (5 O)", "moved_from_there_Å": 0.33, "in_the_perfect_film_in_r²SCAN": {"C_Q_MHz": -3.29, "η": 0.56}, "C_Q_MHz": {"r²SCAN": 3.96, "LAK": 3.77, "HSE06": 4.1}, "η": {"r²SCAN": 0.41, "LAK": 0.38, "HSE06": 0.42}}, {"nucleus": "¹¹⁵In of atom 22", "is": "the nearest metal to an H on metal", "neighbours": "O at 2.01, 2.12, 2.34, 2.46 and 2.57 Å; H at 1.73 Å; nearest metal Zn at 3.09 Å", "from_the_defect_Å": 1.73, "in_the_perfect_film": "O at 2.04, 2.10, 2.23, 2.23 and 2.33 Å; nearest metal Zn at 3.02 Å", "moved_from_there_Å": 0.05, "in_the_perfect_film_in_r²SCAN": {"C_Q_MHz": -240, "η": 0.2}, "C_Q_MHz": {"r²SCAN": -399, "LAK": -398, "HSE06": -418}, "η": {"r²SCAN": 0.84, "LAK": 0.84, "HSE06": 0.84}}], "other_atoms_within_4_Å": {"columns": "the atom (and its neighbours), its distance from the defect in Å, C_Q in MHz in the perfect film in r²SCAN, the same here in r²SCAN, LAK and HSE06, and η here in r²SCAN", "rows": ["Zn 55 (3 O and 1 H, was 4 O) 1.82 47.7 51.7 53.1 52.6 0.31", "In 19 (6 O and 1 H, was 6 O) 2.11 -225 -206 -205 -217 0.25", "O 89 (In3Zn) 2.25 1.47 1.53 1.51 1.53 0.66", "O 147 (In3, was In3Zn) 2.39 2.02 5.47 5.24 5.69 0.32", "O 86 (In4) 2.48 -3.03 -1.60 -1.40 -1.79 0.66", "O 104 (In4) 2.65 -1.93 -2.11 -2.03 -2.21 0.87", "O 125 (In2Zn) 2.90 4.90 4.84 4.46 5.12 0.49", "O 142 (In3Zn) 2.96 -1.13 -1.04 -0.99 -1.13 0.57", "O 103 (In3Zn) 3.21 2.11 -2.25 -2.15 -2.37 0.91", "In 1 (6 O) 3.34 -136 161 161 169 0.83", "In 32 (6 O) 3.44 136 136 136 144 0.59", "O 149 (In3) 3.52 3.99 4.42 4.03 4.72 0.25", "In 35 (6 O) 3.62 -227 224 222 237 0.91", "O 167 (In2Zn2) 3.69 2.06 2.06 1.96 2.19 0.49", "Zn 68 (4 O) 3.72 41.6 41.8 42.7 42.0 0.03", "In 11 (5 O) 3.72 -145 -164 -163 -174 0.49", "In 23 (5 O) 3.95 -211 -246 -245 -261 0.42", "Zn 54 (3 O) 3.98 50.8 50.6 51.8 51.4 0.07"]}, "run_times": ["r²SCAN ground state, with core levels and field gradients, in VASP, 2 runs (168 to 169 atoms): 462 to 779 s each on 16 vCPUs (Intel Xeon).", "LAK ground state, with core levels and field gradients, in VASP (169 atoms): 524 s on 16 vCPUs (Intel Xeon).", "HSE06 ground state, with core levels and field gradients, in VASP (169 atoms): 2,407 s on 16 vCPUs (AMD EPYC)."]}